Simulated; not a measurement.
{"formula": "SrAgGe2O6", "space_group": "C2/c", "property": "magnetic ground state among collinear orders", "method": {"name": "r²SCAN", "program": "dft", "known_error": "On insulators without a U in our tests, it told rightly whether a magnet has a net moment or is an antiferromagnet in 124 of 135, missed measured ordered moments by 0.4 μB on average, and gave an order to 9 of 22 that really have none. Its competing phases and elements may have used any of our builds. Put on one zero, their energies agreed within 0.13 meV per atom in nine of ten, but about one magnetic run in fifty ended in another state."}, "notes": ["The moments are spins alone, and a site's is that within a sphere whose radius is about 0.4 of its atom's shortest bond.", "A label such as O1 counts that element's sites, in the structure's order."], "caution": "Some of these results are doubtful; see the notes after them.", "structure": {"cell": {"a": 11.08, "b": 10.183, "c": 5.785, "beta": 110.58}, "sites": [["Ag", "4e", 0, 0.2261, 0.25], ["Sr", "4e", 0, 0.6108, 0.25], ["Ge", "8f", 0.2085, 0.0815, 0.6715], ["O", "8f", 0.1245, 0.2293, 0.6195], ["O", "8f", 0.1256, 0.4113, 0.1928], ["O", "8f", 0.1499, 0.0164, 0.3655]], "relaxed_in": "r²SCAN", "starting_structure": "a calculated one from the Alexandria database"}, "values": {"magnetic_order": "antiferromagnetic", "kind_of_order_is_decided_in_this_method": true, "net_moment_μB_per_formula_unit": 0.0, "site_moments_μB": {"Ag": [0.41, -0.41], "O1": [0.12, -0.12], "O2": [0.06, -0.06]}, "list_of_orders": [{"order": "the ground state's order (spins opposed in none of the Ag–Ag pairs at 5.29 Å and all at 5.44 Å)", "energy_meV_per_magnetic_atom": -6.0}, {"order": "spins opposed in half of the Ag–Ag pairs at 5.29 Å and all at 5.44 Å", "energy_meV_per_magnetic_atom": -4.9}, {"order": "spins opposed in all of the Ag–Ag pairs at 5.29 Å and all at 5.44 Å", "energy_meV_per_magnetic_atom": -3.8}, {"order": "spins opposed in none of the Ag–Ag pairs at 5.29 Å and half at 5.44 Å", "energy_meV_per_magnetic_atom": -3.3}, {"order": "parallel spins", "energy_meV_per_magnetic_atom": 0}]}, "ground_state": {"method": "r²SCAN", "program": "dft", "energy_above_hull_meV_per_atom": 94}, "notes_on_the_results": {"notes": ["By their coarse meshes of k-points, the list's energies can be several meV off.", "Spins are parallel out to 5.29 Å, and opposed in all of the Ag–Ag pairs at 5.44 Å and in none at 5.79 Å. The spins form alternating (010) layers, 5.1 Å apart.", "This is the lowest state found from ten collinear starts. The list's distances and energies, per Ag, are from rougher runs with fewer k-points, on the structure relaxed from parallel spins. With the full k-points, and relaxed only where that promised a gain, this state lies 5.9 meV per Ag below parallel spins. Relaxing this order promised next to no gain, so its structure is the one to which the parallel start relaxed. The list leaves out further states, from −2.2 up.", "Without a U, the gap in r²SCAN of a compound with moments on an open d shell can be several times too narrow."]}}